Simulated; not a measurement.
{"formula": "BaAgPuS3", "space_group": "Cmcm", "property": "Bader charges", "method": {"name": "r²SCAN+rVV10, with Bader's analysis of the density", "program": "our DFT code", "known_error": "In our tests on over 100 crystals, our DFT code's and VASP's mean charges of an element differed by 0.01 e in the median, and by about 0.3 e at most, in perchlorates, where our DFT code's match a calculation with all the electrons."}, "notes": ["Sites are numbered by element in the order of the structure's list, and are given only where an element's atoms differ by 0.05 e or more.", "A Bader charge is not an oxidation state: in a salt it's usually smaller, and in an alloy it also counts how the atoms share the space.", "Our own script averages the atoms' charges, and gives any maximum of the density on a bond between two like atoms of a non-metal or metalloid to those atoms.", "The values leave out spin–orbit coupling.", "The remaining notes are on the crystal's structure and ground state.", "A partly filled 5f shell has several states in r²SCAN, and a calculation can end in one that is up to 0.1 eV per atom above the lowest, with another gap and another ranking of the magnetic orders.", "r²SCAN puts the filled 5f levels of plutonium too high and the empty ones too low, so the real gap may be much wider than r²SCAN's.", "r²SCAN+rVV10 can choose the wrong magnetic order, or give one to a crystal that really has none."], "caution": "The crystal's structure or ground state is in some doubt; see the notes after the results.", "values": {"mean_charges_e": {"Ag": 0.23, "Ba": 1.5, "Pu": 1.78, "S": -1.17}, "charges_of_unlike_sites_e": {"S1": -1.13, "S2": -1.19}, "mean_basin_volumes_Å3": {"Ag": 18.8, "Ba": 26.3, "Pu": 20.0, "S": 27.7}}, "structure": {"cell": {"a": 4.169, "b": 13.641, "c": 10.421}, "sites": [["Ag", "4c", 0, 0.4696, 0.25], ["Ba", "4c", 0, 0.747, 0.25], ["Pu", "4a", 0, 0, 0], ["S", "4c", 0, 0.0782, 0.25], ["S", "8f", 0, 0.3644, 0.053]], "relaxed_in": "r²SCAN+rVV10", "starting_structure": "a calculated one from the Alexandria database"}, "ground_state": {"method": "r²SCAN+rVV10", "program": "our DFT code", "energy_above_hull_meV_per_atom": 0, "magnetic_order": "ferromagnetic", "kind_of_order_is_decided_in_this_method": false}, "notes_on_the_results": {"notes": ["The remaining notes are on the crystal's structure and ground state.", "The ground state's moments on plutonium are the spins alone, without the orbital moments that spin–orbit coupling brings. The real moments on plutonium, and their order, may be quite different, or they may vanish.", "The magnetic order is undecided, since the lowest states are too close to rank with confidence.", "The gap depends on the order: in r²SCAN+rVV10 and on the same k-points, another state, with opposed spins and no net moment, has a gap that is 0.05 eV wider."]}, "run_times": {"this_property": ["Our DFT code, r²SCAN+rVV10 single point with Bader charges (12 atoms, 144 k-points, spin-polarised): 31 s on 16 vCPUs (AMD EPYC)."]}}